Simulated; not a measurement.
{"title": "Oxidant's insertion, on α-cristobalite SiO₂(101) with 4.9 single silanols per nm²: first GaEt₃ binds at O–H and loses Et as C₂H₆; and in this step N₂O puts one oxygen into the grafted atom's bond to Et", "sort": "oxidant's insertion", "process": "Steps of this sort occur in a co-reactant's half-cycle of atomic layer deposition. These molecules and this surface are one of many combinations that were calculated for comparison, and need not be a working process.", "equation": "O–GaEt₂* + N₂O → O–GaEt(OEt)* + N₂", "notation": "A star marks what is bound to the surface. The atoms before a grafted atom count the surface's hydrogens that its ligands have taken, and it may be bonded to more. Et is ethyl.", "surface": "α-cristobalite SiO₂(101) with 4.9 single silanols per nm², carrying the product of O–H* + GaEt₃ → O–GaEt₂* + C₂H₆. Its Ga atom is bonded to one O and one OH of the face's own", "molecules": ["GaEt₃, triethylgallium (TEGa)", "N₂O, nitrous oxide"], "series": [{"series": "on several surfaces: first GaEt₃ binds at X–H and loses Et as C₂H₆; and in this step N₂O puts one oxygen into the grafted atom's bond to Et", "what_changes": "the surface", "here": "α-cristobalite SiO₂(101) with 4.9 single silanols per nm²"}, {"series": "on α-cristobalite SiO₂(101) with 4.9 single silanols per nm²: first MEt₃ binds at O–H and loses Et as C₂H₆; and in this step N₂O puts one oxygen into the grafted atom's bond to Et", "what_changes": "the central atom M", "here": "Ga"}, {"series": "on α-cristobalite SiO₂(101) with 4.9 single silanols per nm²: first GaL₃ binds at O–H and loses L as HL; and in this step N₂O puts one oxygen into the grafted atom's bond to L", "what_changes": "the ligand L", "here": "Et"}, {"series": "on α-cristobalite SiO₂(101) with 4.9 single silanols per nm²: first GaEt₃ binds at O–H and loses Et as C₂H₆; and in this step a molecule puts one oxygen into the grafted atom's bond to Et", "what_changes": "the molecule", "here": "N₂O"}], "method": {"slab": "The slab was cut from the bulk crystal, with two sheets of tetrahedra. Its lowest layers are held at the bulk's places, and their cut bonds are capped with H. Its top was annealed with the learned potential PET-MAD-S 1.6, and r²SCAN+rVV10 then chose among several forms. The cell has r²SCAN+rVV10's own lattice constants. For this record DFT relaxed all but the 40 held atoms of the slab's 126 (GaSi₃₂C₄H₂₅O₆₄), in a periodic cell of 12.86 by 12.86 Å at 99° (1.63 nm²) that is 25 Å high. Any DFT that went into making the slab beforehand, as for its lattice constants, was done in our DFT code, another plane-wave PAW code.", "dft": "Plane-wave PAW DFT in VASP 6.6.1, with a cutoff of 500 eV, the Γ point alone, Gaussian smearing of 0.01 eV and a dipole correction. Each gas is one molecule in a box, at the same cutoff. The PAW datasets are VASP's C_GW_new, Ga_d, H_GW, N_GW_new, O_GW_new and Si, whose projectors are applied in real space on slabs. Structures were converged on r²SCAN+rVV10's own forces, to 0.03 eV/Å unless a doubt says otherwise, by our optimiser, in which a learned potential only chooses the next point. Each energy is then a single point from a fresh start, with its total moment held at a whole number. Where a closed shell on a slab had orbitals that polarise easily, or a narrow gap, a start with opposed moments was tried too, and a triplet if that won, if the gap was narrow or, in r²SCAN+rVV10, if one atom had filled and empty levels close together. A molecule with a small gap was tried at other total moments. Other methods began from r²SCAN+rVV10's moments, and on a slab kept an open shell's total. The lowest state is given, and that search can miss a lower one. The values in HSE06-D3(BJ), rev-vdW-DF2 and RPBE are such single points on r²SCAN+rVV10's structures, and not those methods' own minima or saddles. RPBE has no dispersion term, so can put a state that dispersion binds, as it does a large adsorbed molecule, far too high. Short launches in RPBE start each run, seed its spins, and print the charges of r²SCAN+rVV10's orbitals, which they then hold still. Their energies and forces, of which VASP can warn, aren't used.", "search": "Paths were searched with the potential PET-MAD (PET-MAD-S 1.6, learned from r²SCAN without spin), with D3(BJ) added. From 2 choices of reacting atoms it relaxed 224 poses with the bonds half made, tried to climb from 32 of them to saddles, and drove the bonds from 20 other starts, and found 18 paths, repeats included. A second learned potential made 180 further searches for saddles and relaxed 200 poses of the adsorbed gas. The path that is given began as the second potential's proposal. 9 of the lowest paths were then tried in DFT. The record gives one that runs downhill from the gas if there is one, and otherwise the lowest, preferring those without side reactions. Each saddle has a negative curvature in DFT, and was followed down on both sides. A lower path, or another reaction altogether, may exist. Any barrier between the gas and the path's start wasn't searched for in DFT.", "clusters": "A value “on a cluster” is the slab's in HSE06-D3(BJ), plus the named method's less HSE06-D3(BJ)'s on C3H13GaN2O3Si, which is cut from each structure around the reacting atoms, with H on its 5 cut bonds. A gas is its own cluster. Those runs are PySCF's, all-electron and scalar-relativistic (X2C), with density fitting and no counterpoise correction. The functionals are in x2c-TZVPPall with added diffuse functions, and the VV10 and rVV10 terms are evaluated on densities that were converged without them. CCSD(T) is on restricted Hartree–Fock orbitals in x2c-TZVPPall, with a frozen core, and without the empty natural orbitals that MP2 and HSE06 hardly fill. MP2 adds those orbitals and the step to x2c-QZVPPall with diffuse functions, without extrapolating. Whatever the cluster leaves out, such as most of a molecule's binding by dispersion, stays the hybrid's. As a test of the cut, the change from r²SCAN+rVV10 to HSE06-D3(BJ) in the barrier differs by 0.03 eV between cluster and slab, or 2% of that value. In six other cases, ωB97M-V's values on a cluster lay a mean 0.07 eV (6%) from its values on the whole slab in our DFT code, mostly binding more, and 0.19 eV (25%) for one adsorption.", "zero_point_terms": "They are harmonic, from the vibrations of 17 atoms at and around the reacting bonds, with all the others held. Each is for r²SCAN+rVV10's own states, and needn't suit a method whose value is between others. DFT's are from central differences of 0.03 Å, which soften the turning of an X–H, so that a free H₂'s or HF's reads up to about 200i cm⁻¹. "}, "known_errors": ["This sort of step hasn't been checked against measurements. Where 17 of our saddles' energies from the gas were set against experiments, mostly for small molecules on silicon and metals, r²SCAN+rVV10 was off by 0.38 eV on average (70% of their mean size), and too low in 16. On the same structures the error was 0.30 eV (55%) in rev-vdW-DF2, 0.28 eV (51%) in RPBE. These checks, and any counts of repeated searches, are from calculations in our DFT code, another code. On our DFT code's structures for 81 cases, VASP's barriers and energies differed from that code's by a mean 0.016 eV in r²SCAN+rVV10 (1.4% of their mean size), by 0.009 eV or less in HSE06-D3(BJ) and RPBE (under 1%), and by 0.031 eV in rev-vdW-DF2 (3%). In the 38 quickest of 64 cases that were repeated whole, r²SCAN+rVV10's values differed by a median 0.013 eV (1%). But three of those searches ended with another path or site, and had values up to fourfold, or 1.5 eV, apart.", "In 97 random steps of this kind, searched with one potential, a second search with twice the tries found a path more than 0.1 eV lower, or one with no barrier, in 16, where barriers averaged 0.9 eV. Three slower ones hadn't ended, and neither search can find a mechanism that wasn't among its routes.", "In our DFT code, a finer k-mesh moved barriers and reaction energies by under 0.01 eV on average (under 1%), and by 0.17 eV at most.", "Energies are electronic ones, extrapolated to no smearing, with no zero-point, thermal or entropy terms and no spin–orbit coupling. They hold for this slab and coverage, and the slab's size wasn't varied for this case."], "reacting_bonds": {"site_and_mechanism": "with the oxygen entering the bond", "bonds_to_form": ["Ga112–O129", "C121–O129"], "bonds_to_break": ["Ga112–C121", "O129–N128"]}, "outcome": "One saddle was found on the path.", "values": [{"quantity": "barrier", "definition": "The energy of the saddle less that of the adsorbed complex. The path itself starts 0.22 eV above the latter, and no barrier between those two was calculated.", "eV": {"r²SCAN+rVV10": 1.85, "CCSD(T) on a cluster": 2.0, "HSE06-D3(BJ)": 2.16, "rev-vdW-DF2": 1.68, "RPBE": 1.72, "ωB97M-V on a cluster": 2.18}, "agreement": "The slab's 3 methods with dispersion span 0.48 eV, or 26% of r²SCAN+rVV10's value.", "zero_point_term_to_add_eV": {"r²SCAN+rVV10": -0.1}}, {"quantity": "saddle's energy from the gas", "definition": "The energy of the saddle less that of the reactants apart. It's negative where the saddle lies below the gas's level.", "eV": {"r²SCAN+rVV10": 1.59, "CCSD(T) on a cluster": 1.74, "HSE06-D3(BJ)": 1.92, "rev-vdW-DF2": 1.47, "RPBE": 1.85, "ωB97M-V on a cluster": 1.94}, "agreement": "The slab's 3 methods with dispersion agree on the sign, and span 0.45 eV, or 28% of r²SCAN+rVV10's value. RPBE, without dispersion, has the same sign as r²SCAN+rVV10.", "zero_point_term_to_add_eV": {"r²SCAN+rVV10": -0.09}}, {"quantity": "reverse barrier", "definition": "The energy of the saddle less that of the path's end.", "eV": {"r²SCAN+rVV10": 4.88, "CCSD(T) on a cluster": 5.65, "HSE06-D3(BJ)": 5.3, "rev-vdW-DF2": 4.57, "RPBE": 4.54, "ωB97M-V on a cluster": 5.8}, "agreement": "The slab's 3 methods with dispersion span 0.73 eV, or 15% of r²SCAN+rVV10's value.", "zero_point_term_to_add_eV": {"r²SCAN+rVV10": -0.08}}, {"quantity": "largest rise", "definition": "Each method's own largest rise from one state to a later one, between the reactants and the products, among the states that it calculated. In r²SCAN+rVV10 it's from the adsorbed complex to the saddle.", "eV": {"r²SCAN+rVV10": 1.85, "CCSD(T) on a cluster": 2.0, "HSE06-D3(BJ)": 2.16, "rev-vdW-DF2": 1.68, "RPBE": 1.85, "ωB97M-V on a cluster": 2.18}, "agreement": "The slab's 3 methods with dispersion span 0.48 eV, or 26% of r²SCAN+rVV10's value.", "zero_point_term_to_add_eV": {"r²SCAN+rVV10": -0.1}}, {"quantity": "adsorption energy", "definition": "The energy of the adsorbed complex less that of the reactants apart. It's negative where the gas binds, before it reacts. Only places near the reacting sites were searched.", "eV": {"r²SCAN+rVV10": -0.26, "CCSD(T) on a cluster": -0.26, "HSE06-D3(BJ)": -0.25, "rev-vdW-DF2": -0.2, "RPBE": 0.13, "ωB97M-V on a cluster": -0.25}, "agreement": "The slab's 3 methods with dispersion agree on the sign, and span 0.06 eV, or 23% of r²SCAN+rVV10's value. RPBE, without dispersion, has the opposite sign to r²SCAN+rVV10.", "zero_point_term_to_add_eV": {"r²SCAN+rVV10": 0.01}}, {"quantity": "reaction energy", "definition": "The energy of the products apart less that of the reactants apart. It's negative where the step releases energy. The surface after was relaxed from this path's end, and may not be in its lowest form.", "eV": {"r²SCAN+rVV10": -3.15, "CCSD(T) on a cluster": -3.76, "HSE06-D3(BJ)": -3.24, "rev-vdW-DF2": -2.97, "RPBE": -2.8, "ωB97M-V on a cluster": -3.72}, "agreement": "The slab's 3 methods with dispersion agree on the sign, and span 0.27 eV, or 9% of r²SCAN+rVV10's value. RPBE, without dispersion, has the same sign as r²SCAN+rVV10.", "zero_point_term_to_add_eV": {"r²SCAN+rVV10": -0.02}}, {"quantity": "reaction energy before anything leaves", "definition": "The energy of the path's end less that of the reactants apart.", "eV": {"r²SCAN+rVV10": -3.29, "CCSD(T) on a cluster": -3.9, "HSE06-D3(BJ)": -3.38, "rev-vdW-DF2": -3.09, "RPBE": -2.69, "ωB97M-V on a cluster": -3.86}, "agreement": "The slab's 3 methods with dispersion agree on the sign, and span 0.29 eV, or 9% of r²SCAN+rVV10's value. RPBE, without dispersion, has the same sign as r²SCAN+rVV10.", "zero_point_term_to_add_eV": {"r²SCAN+rVV10": -0.02}}, {"quantity": "desorption energy of what leaves", "definition": "The energy of the products apart less that of the path's end. It includes the surface's relaxation afterwards, and no barrier to it was searched for.", "eV": {"r²SCAN+rVV10": 0.15, "CCSD(T) on a cluster": 0.14, "HSE06-D3(BJ)": 0.14, "rev-vdW-DF2": 0.13, "RPBE": -0.11, "ωB97M-V on a cluster": 0.14}, "agreement": "The slab's 3 methods with dispersion agree on the sign, and span 0.02 eV, or 13% of r²SCAN+rVV10's value. RPBE, without dispersion, has the opposite sign to r²SCAN+rVV10.", "zero_point_term_to_add_eV": {"r²SCAN+rVV10": -0.01}}], "rate_constants": {"about": "log₁₀ of rates in s⁻¹ over one saddle at one site, by harmonic transition-state theory. Each takes its method's energies, and r²SCAN+rVV10's quantum vibrations of the atoms that the zero-point terms cover, with those under 50 cm⁻¹ raised to that. The spread is that of the methods with dispersion. It isn't the whole error, since tunnelling, other paths, anharmonic motion and the other atoms' entropy are left out. None is given where a barrier is too low for the theory, or from a molecule that the method binds by under 3kT. They haven't been checked against measurements, and aren't rates of growth or etching.", "tables": [{"of": "From the gas over the saddle. It's for a free site and an ideal gas at 1 Torr, and holds while adsorbed molecules mostly desorb again. None is given where they would mostly fill the site.", "rates": [{"celsius": 100, "log10_per_second": {"r²SCAN+rVV10": -17.8, "CCSD(T) on a cluster": -19.8, "HSE06-D3(BJ)": -22.2, "rev-vdW-DF2": -16.2, "RPBE": -21.3, "ωB97M-V on a cluster": -22.5}, "spread_in_decades": 6.3}, {"celsius": 200, "log10_per_second": {"r²SCAN+rVV10": -13.3, "CCSD(T) on a cluster": -14.9, "HSE06-D3(BJ)": -16.8, "rev-vdW-DF2": -12.1, "RPBE": -16.1, "ωB97M-V on a cluster": -17.0}, "spread_in_decades": 4.9}, {"celsius": 300, "log10_per_second": {"r²SCAN+rVV10": -10.3, "CCSD(T) on a cluster": -11.7, "HSE06-D3(BJ)": -13.2, "rev-vdW-DF2": -9.3, "RPBE": -12.6, "ωB97M-V on a cluster": -13.4}, "spread_in_decades": 4.1}, {"celsius": 400, "log10_per_second": {"r²SCAN+rVV10": -8.2, "CCSD(T) on a cluster": -9.4, "HSE06-D3(BJ)": -10.7, "rev-vdW-DF2": -7.4, "RPBE": -10.2, "ωB97M-V on a cluster": -10.8}, "spread_in_decades": 3.4}]}, {"of": "From the adsorbed complex over the saddle. The molecule can desorb instead, so this doesn't rank gases by how readily they react.", "rates": [{"celsius": 100, "log10_per_second": {"r²SCAN+rVV10": -11.2, "CCSD(T) on a cluster": -13.3, "HSE06-D3(BJ)": -15.5, "rev-vdW-DF2": -8.9, "RPBE": null, "ωB97M-V on a cluster": -15.8}, "spread_in_decades": 6.9}, {"celsius": 200, "log10_per_second": {"r²SCAN+rVV10": -6.2, "CCSD(T) on a cluster": -7.8, "HSE06-D3(BJ)": -9.6, "rev-vdW-DF2": -4.3, "RPBE": null, "ωB97M-V on a cluster": -9.8}, "spread_in_decades": 5.5}, {"celsius": 300, "log10_per_second": {"r²SCAN+rVV10": -2.9, "CCSD(T) on a cluster": -4.2, "HSE06-D3(BJ)": -5.6, "rev-vdW-DF2": -1.4, "RPBE": null, "ωB97M-V on a cluster": -5.8}, "spread_in_decades": 4.4}, {"celsius": 400, "log10_per_second": {"r²SCAN+rVV10": -0.5, "CCSD(T) on a cluster": -1.7, "HSE06-D3(BJ)": -2.9, "rev-vdW-DF2": 0.8, "RPBE": null, "ωB97M-V on a cluster": -3.1}, "spread_in_decades": 3.9}]}, {"of": "Backwards from the path's end over the saddle. The molecule can desorb instead, so this doesn't rank gases by how readily they react.", "rates": [{"celsius": 100, "log10_per_second": {"r²SCAN+rVV10": -53.9, "CCSD(T) on a cluster": -64.2, "HSE06-D3(BJ)": -59.5, "rev-vdW-DF2": -49.6, "RPBE": null, "ωB97M-V on a cluster": -66.2}, "spread_in_decades": 16.6}, {"celsius": 200, "log10_per_second": {"r²SCAN+rVV10": -40.2, "CCSD(T) on a cluster": -48.3, "HSE06-D3(BJ)": -44.6, "rev-vdW-DF2": null, "RPBE": null, "ωB97M-V on a cluster": -49.9}}]}]}, "notes": ["A separate search over sites and conformers found no product of this equation alone that lies more than 0.05 eV below this path's.", "HSE06-D3(BJ)'s exact exchange is on VASP's coarser grid (PRECFOCK = Fast). "], "states": {"about": "All of these are r²SCAN+rVV10's, unless a key names another method. An atom's number is its place in the cell, and a bonded neighbour is any atom within about 1.3 times the sum of the covalent radii, which at a saddle can be a mere contact. Energies count from the surface before the step, with any arriving gas far away. An imaginary wavenumber is from DFT's curvature along a direction that the optimiser's model gave, so its size is roughly a lower limit. Stiff vibrations are the harmonic ones above 1300 cm⁻¹, of the atoms around the reacting bonds alone. A slab's gap and edges are those of the whole thin slab at its k-points, surface states and underside included, so they aren't the material's own. Where a molecule has no bound empty level, its LUMO is a state of its box. The dipole is the whole cell's, and is positive where its positive end is on top. Bader's charges are from VASP's smooth valence density, in basins that critic2 found, and in tests lay up to 0.23 e from those of our DFT code (about 6% of Si's, and 10% of H's). ", "in_order": [{"state": "the surface before the step", "is": "a minimum", "lengths_Å": {"Ga112–C121": 1.96}, "bonded_neighbours_Å": {"Ga112": "O98 1.90, O104 2.25, C114 1.96, C121 1.96", "C121": "H125 1.10, H126 1.10, C120 1.53, Ga112 1.96"}, "bader_charges_e": {"Ga112": 1.44, "C121": -0.35}, "gap_eV": {"r²SCAN+rVV10": 4.67, "HSE06-D3(BJ)": 5.45}, "band_edges_from_the_vacuum_eV": {"r²SCAN+rVV10": {"highest_filled": -6.14, "lowest_empty": -1.47}, "HSE06-D3(BJ)": {"highest_filled": -6.72, "lowest_empty": -1.28}}, "dipole_e_Å": 0.04}, {"state": "the arriving gas", "is": "a molecule of N₂O", "lengths_Å": {"O129–N128": 1.18}, "stiff_vibrations_per_cm": [1355, 2382], "bonded_neighbours_Å": {"N128": "N127 1.13, O129 1.18", "O129": "N128 1.18"}, "bader_charges_e": {"N128": 0.11, "O129": -0.4}, "homo_lumo_gap_eV": {"r²SCAN+rVV10": 7.38, "HSE06-D3(BJ)": 8.59}}, {"state": "the adsorbed complex", "is": "a minimum off the path, the lowest that was found with the gas whole, which may lie at another site", "energy_eV": -0.26, "lengths_Å": {"O129–N128": 1.19, "O129–H108": 1.96, "O129–O104": 2.85}, "bonded_neighbours_Å": {"O104": "H108 0.97, Si81 1.65, Ga112 2.24", "H108": "O104 0.97", "N128": "N127 1.13, O129 1.19", "O129": "N128 1.19"}, "bader_charges_e": {"O104": -1.47, "H108": 0.68, "N128": 0.11, "O129": -0.44, "sum over the atoms from the gas": 0.01}, "gap_eV": {"r²SCAN+rVV10": 4.26, "HSE06-D3(BJ)": 5.32}, "dipole_e_Å": 0.13}, {"state": "the path's start", "is": "a minimum", "energy_eV": -0.03, "lengths_Å": {"Ga112–O129": 2.54, "C121–O129": 3.18, "Ga112–C121": 1.95, "O129–N128": 1.19}, "other_bonds_since_the_reactants": "O104–Ga112 parted"}, {"state": "the saddle", "is": "a saddle", "energy_eV": 1.59, "lengths_Å": {"Ga112–O129": 1.91, "C121–O129": 2.35, "Ga112–C121": 2.1, "O129–N128": 1.55}, "angles_deg": {"C121–Ga112–O129": 71, "N128–O129–Ga112": 117, "Ga112–C121–O129": 50, "N128–O129–C121": 173}, "imaginary_wavenumber_per_cm": 673, "bonded_neighbours_Å": {"Ga112": "O98 1.85, O129 1.91, C114 1.95, C121 2.10", "C121": "H125 1.09, H126 1.10, C120 1.50, Ga112 2.10", "N128": "N127 1.12, O129 1.55", "O129": "N128 1.55, Ga112 1.91"}, "bader_charges_e": {"Ga112": 1.5, "C121": -0.24, "N128": -0.01, "O129": -0.58}, "gap_eV": {"r²SCAN+rVV10": 1.89, "HSE06-D3(BJ)": 2.61}, "dipole_e_Å": 0.25, "other_bonds_since_the_reactants": "O104–Ga112 parted"}, {"state": "the path's end", "is": "a minimum", "energy_eV": -3.29, "lengths_Å": {"Ga112–O129": 1.82, "C121–O129": 1.43, "Ga112–C121": 2.83, "O129–N128": 3.64}, "bonded_neighbours_Å": {"Ga112": "O98 1.82, O129 1.82, O104 2.17, C114 1.95", "C121": "H125 1.10, H126 1.10, O129 1.43, C120 1.51", "N128": "N127 1.10", "O129": "C121 1.43, Ga112 1.82"}, "bader_charges_e": {"Ga112": 1.67, "C121": 0.53, "N128": -0.04, "O129": -1.21}, "gap_eV": {"r²SCAN+rVV10": 5.07, "HSE06-D3(BJ)": 6.18}, "dipole_e_Å": 0.2}, {"state": "the surface after the step", "is": "a minimum", "lengths_Å": {"Ga112–O129": 1.82, "C121–O129": 1.43, "Ga112–C121": 2.83}, "bonded_neighbours_Å": {"Ga112": "O98 1.82, O129 1.82, O104 2.18, C114 1.95", "C121": "H125 1.10, H126 1.10, O129 1.43, C120 1.51", "O129": "C121 1.43, Ga112 1.82"}, "bader_charges_e": {"Ga112": 1.67, "C121": 0.52, "O129": -1.21}, "gap_eV": {"r²SCAN+rVV10": 5.23, "HSE06-D3(BJ)": 6.16}, "band_edges_from_the_vacuum_eV": {"r²SCAN+rVV10": {"highest_filled": -6.54, "lowest_empty": -1.31}, "HSE06-D3(BJ)": {"highest_filled": -7.3, "lowest_empty": -1.14}}, "dipole_e_Å": 0.23}, {"state": "the leaving gas", "is": "a molecule of N₂", "stiff_vibrations_per_cm": [2480], "bonded_neighbours_Å": {"N128": "N127 1.10"}, "bader_charges_e": {"N128": 0.0}, "homo_lumo_gap_eV": {"r²SCAN+rVV10": 9.08, "HSE06-D3(BJ)": 10.75}}]}, "structures": {"about": "Positions in Å of the reacting groups and the atoms that hold them, with the vacuum along +z. The slab is periodic in its plane, so two bonded atoms may be printed a cell apart. The minima and saddles are r²SCAN+rVV10's.", "the path's start": "O98 1.27 11.39 13.86; O104 4.83 11.45 14.16; Ga112 1.74 10.67 15.52; C114 1.15 8.81 15.71; C120 2.93 13.29 16.27; C121 2.83 11.82 16.66; H125 2.42 11.71 17.68; H126 3.82 11.36 16.68; N127 -2.44 11.66 15.40; N128 -1.42 11.75 15.87; O129 -0.34 11.84 16.38", "the saddle": "O98 1.29 11.46 13.80; O104 4.86 11.44 14.16; Ga112 1.57 10.86 15.52; C114 1.32 8.94 15.79; C120 3.18 13.45 16.12; C121 2.88 12.07 16.63; H125 2.63 12.01 17.68; H126 3.68 11.36 16.39; N127 -1.76 11.84 15.48; N128 -0.98 12.18 16.20; O129 0.54 12.15 16.48", "the path's end": "O98 1.44 11.32 13.82; O104 4.63 11.46 14.09; Ga112 2.72 11.52 15.11; C114 2.97 10.07 16.38; C120 4.30 15.13 15.58; C121 3.65 13.93 16.25; H125 3.14 14.24 17.17; H126 4.43 13.21 16.54; N127 -1.25 11.70 15.42; N128 -0.65 12.19 16.20; O129 2.71 13.32 15.37"}, "run_times": ["search for the lowest product with the learned potential PET-MAD and D3(BJ), 2 runs (129 to 134 atoms): 681 to 920 s each on 16 vCPUs (AMD EPYC).", "first guesses at the step's saddles with the learned potential PET-MAD and D3(BJ), 2 runs (129 to 134 atoms): 637 to 671 s each on 16 vCPUs (AMD EPYC).", "relaxations with a learned potential, and not DFT, 3 runs (126 to 129 atoms): 34 to 57 s each on one shared H100.", "checks of the proposed structures with the learned potential PET-MAD and D3(BJ), 3 runs (129 to 134 atoms): 37 to 304 s each on 8 vCPUs (AMD EPYC, Intel Xeon).", "search for the step's paths with the learned potential PET-MAD and D3(BJ) (129 atoms): 5,113 s on 16 vCPUs (AMD EPYC).", "searches for saddles and their ends with a learned potential, and not DFT, 3 runs (129 atoms): 74 to 273 s each on one shared H100.", "single points of a molecule or a capped cluster in HSE06-D3(BJ), ωB97M-V, r²SCAN+rVV10, in a triple-zeta basis, in PySCF, 4 runs (2 to 21 atoms): 9 to 157 s each on 8 vCPUs (AMD EPYC, Intel Xeon).", "CCSD(T) of a molecule or a capped cluster in a triple-zeta basis, with MP2 in a quadruple-zeta one, in PySCF, 5 runs (20 to 23 atoms): 451 to 2,795 s each on 16 vCPUs (AMD EPYC, Intel Xeon).", "CCSD(T) of a molecule or a capped cluster in a triple-zeta basis, with MP2 in a quadruple-zeta one, in PySCF, 2 runs (2 to 3 atoms): 7 to 13 s each on 8 vCPUs (Intel Xeon).", "single points of a molecule or a capped cluster in HSE06-D3(BJ), ωB97M-V, r²SCAN+rVV10, in a triple-zeta basis, in PySCF, 3 runs (23 atoms): 143 to 211 s each on 16 vCPUs (AMD EPYC, Intel Xeon)."]}